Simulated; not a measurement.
{"step": "Rh(acac)(cod)* → Rh(CH3C(O)CHC(CH2)O)(cod)* + H*", "covered_by": "O*, 12 in the cell, or 7.6 a nm²", "abbreviations": {"acac": "acetylacetonate, C5H7O2", "cod": "1,5-cyclooctadiene, C8H12"}, "face": "Rh(111)", "about": "Part of a network of reactions for the thermal atomic layer deposition of Rh on itself. The slab was cut from the crystal at rev-vdW-DF2's lattice (a = 3.811 Å), and is 6.6 Å thick, with its lowest 50% of atoms held. In rev-vdW-DF2's tests of this slab with Cl, CO and an adatom, a finer k-mesh than the energies' moved an energy of adsorption by up to 0.01 eV (0.6%), a wider cell (where the site was the same) by 0.04 eV (2.1%), and more held layers by 0.06 eV (3.0%), where the percentages are of those energies' mean size. The clean slab has no moment in rev-vdW-DF2, but r²SCAN+rVV10 has a magnetic state that is 3 meV an atom lower, which isn't used.", "method": "Plane-wave PAW DFT in our DFT code. rev-vdW-DF2 made the structures and vibrations, from starts that learned potentials proposed, and r²SCAN+rVV10, optB88-vdW and RPBE are single points on those structures. optB88-vdW is close kin to rev-vdW-DF2, so their agreement shows little. RPBE has no dispersion, so it binds large fragments too weakly, to the slab and to each other. A star marks what is adsorbed. Energies are electronic, with no zero-point energy unless they say so. PET-MAD ran with D3 dispersion. The slab is Rh100, with its lowest 50 atoms held, in a cell of 1.57 nm² by 27.5 Å, with a dipole correction. Its k-mesh is 2×2 shifted for structures and 3×3 for energies, which are extrapolated from a Gaussian smearing of 0.2 eV. Each energy had a search for lower electronic states. rev-vdW-DF2's also tested for a magnet, and the other methods have spin only where it found one. In a bond or a structure the slab's atoms are marked (s) and the layer's (l), and z is from the slab's highest atom under the layer alone. Atoms count as bonded within 1.22 times the sum of their covalent radii plus 0.1 Å, and hollows of different stacking aren't told apart. Wavenumbers are with the slab held still, so by the reduced mass the stretch of a bond to one of its atoms is too low, by up to about half where that atom is much the lighter. The layer is held still too, so the stretch of a heavy atom's bond to one of its light atoms can be several times too low. The layer's copies are spectators, and whatever the equation names is added to them. Every structure has that same count, which stay whole on the slab but are arranged anew, and its energy is taken against the layer alone, as its own search arranged it, which needn't be the lowest way. What is added can squeeze the spectators into the rest of a small cell, which can cost more than on a wide face at this coverage. Only a metal atom that is added, bare or in a complex, may bond to spectators, and not if one of its ligands is their like. Any other bond to one counts as another species, and so as another step. Whether such a layer would form, or last at a process's temperature, isn't tested here. Each reactant and product is at its lowest found, in a cell of its own with the whole layer. But Rh(acac)(cod)* was sought by landing the free molecule, so a lower form may lie behind a barrier. A path may pass through such a form, and the values still count from the given one.", "the_layer_alone_in_rev-vdW-DF2": {"copies_by_their_bonds": {"O to 3 Rh": 12}}, "search": "The learned potential PET-MAD began 18 scans and 40 guesses with the bonds half made, tried tops in 64 further arrangements of the spectators, and refined the lowest. DFT tried 3 of its lowest paths, and a lower one may exist. Moves between sites, of the spectators too, are taken to be faster than the step.", "known_errors": ["Against 15 barriers of small molecules on Ru, Rh, Ir and NiAl, derived from measurements (three are those of functionals that match molecular beams, one of them RPBE), the mean absolute error was 0.41 eV (46% of the mean size) in rev-vdW-DF2, 0.50 (55%) in r²SCAN+rVV10, 0.35 (39%) in optB88-vdW and 0.16 (18%) in RPBE. On average rev-vdW-DF2 put the 7 from the gas 0.56 eV (77%) too low, the 5 splittings on the surface 0.29 eV (31%) too low and the 3 recombinations 0.28 eV (22%) too high. In rev-vdW-DF2, 29 differences between them of over 0.2 eV (0.87 on average) were 58% off, and 86% had the right sign. So rev-vdW-DF2 missed our pass mark (0.2 eV and 25%, with differences under 50% off and 85% right in sign). RPBE met it. Trends between faces are barely tested. No measured case had a halogen, a precursor or a large ligand, or was on Mo or a silicide.", "In all 26 whole reactions that were checked against tabulated enthalpies (of metal halides, carbonyls and RuO₄), all four methods put the way from the gaseous precursor to the film too far uphill, by a mean 1.6 to 1.9 eV a molecule (47% to 57% of the mean size). Their spread doesn't show this error, and how it's shared among the steps is unknown.", "That check is of clean faces. Among spectators only two values were checked, water's binding among O on Ru and CO's barrier to burning among O on Rh (with 0.44 of a layer, against the measured 0.5), and the mean absolute error was 0.18 eV (20% of the mean size) in rev-vdW-DF2, 0.33 (37%) in r²SCAN+rVV10, 0.18 (21%) in optB88-vdW and 0.27 (30%) in RPBE. These are too few for a pass.", "A lower arrangement may exist. A fragment that is no step's reactant has seldom had such a start.", "Of 161 random states and tops on covered faces, a search twice as long from another seed found one lower by over 0.1 eV for 29 (18%), by 1.12 eV at most, and only a higher one for 25. It found one for 1 of the 2 that had none.", "In 14 random cases with no spin in the narrower cells, VASP's r²SCAN+rVV10 gave the saddles' heights over their two ends within 0.008 eV of this program's on average (1.0% of their mean size), and 0.04 eV at worst."], "outcome": "The top is a saddle that was converged on DFT's forces, with a negative curvature along its mode. DFT relaxations from its two sides gave the structures before and after it. Those could stop at 0.05 eV/Å, so either may be a shelf and no true minimum.", "top_above_the_reactants_eV": {"covered": {"rev-vdW-DF2": 0.81, "r²SCAN+rVV10": 0.55, "optB88-vdW": 1.08, "RPBE": 1.66, "range": "1.11 eV, 108% of their mean size (0.53 eV without RPBE)"}, "clean": {"rev-vdW-DF2": 0.44, "r²SCAN+rVV10": 0.38, "optB88-vdW": 0.55, "RPBE": 0.55}}, "top_above_the_free_molecule_eV": {"covered": {"r²SCAN+rVV10": -1.74, "optB88-vdW": -0.88, "RPBE": 2.89, "signs": "differ, but only by RPBE's"}, "clean": {"rev-vdW-DF2": -2.24, "r²SCAN+rVV10": -2.99, "optB88-vdW": -2.2, "RPBE": 1.06}}, "rise_of_the_top_from_the_clean_face_eV": {"rev-vdW-DF2": 1.38, "r²SCAN+rVV10": 1.25, "optB88-vdW": 1.32, "RPBE": 1.83, "range": "0.58 eV, 40% of their mean size (0.13 eV without RPBE)", "signs": "agree"}, "rates": {"about": "By transition-state theory, at kT/h over the highest in free energy of the top and the two sides, with no tunnelling, diffusion or count of equivalent paths. Where two fragments meet, a constant is per site, and is to be multiplied by both coverages. The adsorbate's atoms vibrate harmonically on a rigid slab, with imaginary modes and those under 50 cm⁻¹ raised to that, which understates the entropy of what is loosely bound. They leave out the layer's own vibrations and the entropy of its arrangements. The products apart have no energy here, so no rise to them is counted.", "°C": [200, 300, 400], "forward": {"rev-vdW-DF2_zero_point_change_to_the_top_eV": -0.14, "rev-vdW-DF2_prefactor_over_the_top_at_300_°C_per_s": "3.6e+11", "log10_rate_constant_per_s": {"rev-vdW-DF2": [4.4, 5.7, 6.6], "r²SCAN+rVV10": [7.2, 7.9, 8.5], "optB88-vdW": [1.6, 3.4, 4.6], "RPBE": [-4.6, -1.8, 0.2], "range": [11.8, 9.7, 8.3], "range_without_RPBE": [5.6, 4.5, 3.9]}}, "from_the_gas": {"about": "Of an ideal gas that is trapped at every collision, and then either leaves or takes this step, on 15 sites a nm². It assumes a free way to where the path begins, which may be a ready hole in the layer, so the real chance may be orders of magnitude lower.", "collisions_per_site_and_s_at_10_Pa": [4600.0, 4200.0, 3800.0], "log10_chance_per_collision_if_the_way_in_is_free": {"rev-vdW-DF2": [0.0, -0.1, -0.5], "r²SCAN+rVV10": [0.0, 0.0, 0.0], "optB88-vdW": [0.0, 0.0, -0.5], "RPBE": [-37.4, -32.2, -28.4], "range": [37.4, 32.2, 28.4], "range_without_RPBE": [0.0, 0.1, 0.5]}}}, "in_rev-vdW-DF2": {"apart": {"Rh(acac)(cod)*": "Rh to 1 Rh; C to 1 Rh; O to 1 Rh; Rh to a spectator's O"}, "along_the_path": {"before": {"eV_against_the_top_on_the_structures_mesh": -0.64, "parting_C2–H5_Å": 1.11, "bonded": "C to 1 Rh (×3); O to 1 Rh (×2)"}, "top": {"eV_against_the_top_on_the_structures_mesh": 0.0, "parting_C2–H5_Å": 1.53, "bonded": "C to 1 Rh (×4); H to 1 Rh; O to 1 Rh (×2)"}, "after": {"eV_against_the_top_on_the_structures_mesh": -0.5, "parting_C2–H5_Å": 2.38, "bonded": "Rh to 1 Rh; C to 1 Rh (×4); H to 3 Rh; O to 1 Rh (×2)"}}, "at_the_top": {"bonds_to_the_slab_Å": {"C2–Rh(s)": [2.27], "H5–Rh(s)": [1.61], "C6–Rh(s)": [2.33], "O7–Rh(s)": [2.12], "C8–Rh(s)": [2.15], "C10–Rh(s)": [2.28], "O15–Rh(s)": [2.08]}, "own_bonds_Å": {"C2–C6": 1.48, "Rh1–O7": 2.09, "C6–O7": 1.35, "C6–C8": 1.45, "C8–C10": 1.48, "C10–C11": 1.51, "Rh1–O15": 2.1, "C10–O15": 1.37, "Rh1–C16": 2.11, "Rh1–C18": 2.15, "C16–C18": 1.41, "C18–C20": 1.51, "C20–C23": 1.54, "Rh1–C26": 2.18, "C23–C26": 1.52, "Rh1–C28": 2.12, "C26–C28": 1.41, "C28–C30": 1.51, "C16–C33": 1.52, "C30–C33": 1.54}, "bader_charge_e": 0.02, "bader_charges_e": {"Rh1": 0.64, "C2": -0.1, "C6": 0.55, "O7": -1.03, "C8": -0.1, "C10": 0.49, "C11": 0.02, "O15": -1.0, "C16": -0.07, "C18": -0.07, "C20": 0.05, "C23": 0.04, "C26": -0.08, "C28": -0.07, "C30": 0.05, "C33": 0.05}, "work_function_eV": {"the_layer_alone": 6.37, "with_it": 4.71}, "wavenumbers_cm-1": "874i 44 54 67 77 93 94 125 160 171 177 198 241 248 250 256 272 274 292 325 327 358 371 379 403 413 441 458 476 497 508 538 558 586 664 675 683 772 784 805 818 823 841 858 862 867 882 897 956 959 963 975 984 991 1003 1056 1074 1075 1095 1114 1143 1159 1160 1169 1194 1202 1215 1226 1276 1282 1287 1314 1320 1345 1351 1356 1377 1398 1412 1417 1421 1427 1440 1457 1464 1480 1896 2894 2900 2905 2943 2952 2961 2969 2982 2992 2993 3009 3020 3021 3031 3039 3039 3042 3051", "to_the_nearest_spectators_Å": ["H9–O(l) 2.40", "H19–O(l) 2.42", "H27–O(l) 2.44"], "structure_Å": "Rh1 0.00 0.00 2.69; C2 -1.63 3.90 2.14; H3 -2.58 4.28 2.53; H4 -0.77 4.19 2.76; H5 -1.43 5.17 1.31; C6 -1.63 2.43 1.92; O7 -0.39 1.91 1.91; C8 -2.86 1.66 1.97; H9 -3.73 2.20 2.35; C10 -2.99 0.19 1.96; C11 -3.97 -0.41 2.95; H12 -3.56 -0.28 3.97; H13 -4.11 -1.48 2.76; H14 -4.95 0.10 2.90; O15 -1.84 -0.54 1.82; C16 0.90 0.88 4.39; H17 0.49 1.89 4.41; C18 1.92 0.61 3.44; H19 2.25 1.45 2.82; C20 2.89 -0.53 3.56; H21 3.65 -0.30 4.34; H22 3.46 -0.60 2.62; C23 2.21 -1.88 3.83; H24 2.80 -2.68 3.35; H25 2.20 -2.11 4.91; C26 0.79 -1.94 3.30; H27 0.63 -2.62 2.45; C28 -0.36 -1.60 4.04; H29 -1.30 -2.06 3.70; C30 -0.36 -1.04 5.44; H31 -1.36 -0.62 5.63; H32 -0.23 -1.86 6.17; C33 0.70 0.05 5.65; H34 1.66 -0.39 5.96; H35 0.38 0.72 6.47; Rh(s) -1.33 4.33 -0.06; Rh(s) -2.65 2.03 -0.13; Rh(s) 0.03 1.97 -0.16; Rh(s) -3.94 -0.27 -0.06; Rh(s) -1.32 -0.34 -0.18; O(l) -5.34 3.52 1.14; O(l) 4.00 1.25 1.15; O(l) -1.27 -3.34 1.11"}}, "notes": ["In RPBE the reactant lies above the free molecule at this structure, so barriers and rates from that state mean little there."], "doubts": ["The barrier to getting through the layer from the gas has no estimate here, and may be what limits this step."], "run_times": ["a search for a fragment's layers with the learned potential PET-MAD (133 atoms): 1,316 s on 16 vCPUs (AMD EPYC).", "anneals by molecular dynamics, and relaxations with a learned potential, and not DFT (112 atoms): 91 s on one shared H100.", "relaxations with a learned potential, and not DFT (112 atoms): 1 s on one shared H100.", "rev-vdW-DF2 relaxation of a slab in our DFT code, 5 runs (112 atoms): 83 to 138 s each on 16 vCPUs (AMD EPYC, Intel Xeon).", "rev-vdW-DF2 single point on a slab in our DFT code, with a search for lower electronic states, 3 runs (112 atoms): 72 to 828 s each on 16 vCPUs (AMD EPYC).", "a search for a fragment's poses with the learned potential PET-MAD (135 atoms): 2,110 s on 16 vCPUs (AMD EPYC).", "a search for a step's saddles with the learned potential PET-MAD, 2 runs (135 to 147 atoms): 1,710 to 1,804 s each on 16 vCPUs (AMD EPYC).", "a search for a fragment's poses among spectators with the learned potential PET-MAD (147 atoms): 2,195 s on 16 vCPUs (AMD EPYC).", "rev-vdW-DF2 search for a saddle and its ends in our DFT code, with the learned potential PET-MAD choosing the steps (147 atoms): 2,655 s on 16 vCPUs (AMD EPYC).", "r²SCAN+rVV10 single point on a slab in our DFT code, with a search for lower electronic states, 2 runs (112 to 147 atoms): 408 to 1,002 s each on 16 vCPUs (AMD EPYC, Intel Xeon).", "optB88-vdW single point on a slab in our DFT code, with a search for lower electronic states, 2 runs (112 to 147 atoms): 104 to 310 s each on 16 vCPUs (AMD EPYC, Intel Xeon).", "RPBE single point on a slab in our DFT code, with a search for lower electronic states, 2 runs (112 to 147 atoms): 100 to 108 s each on 16 vCPUs (AMD EPYC).", "a run of our DFT code that needed more memory (147 atoms): 1,232 s on 16 vCPUs (AMD EPYC).", "rev-vdW-DF2 single point on a slab in our DFT code, with a search for lower electronic states (147 atoms): 1,136 s on 32 vCPUs (Intel Xeon).", "rev-vdW-DF2 force constants of an adsorbate by finite differences in our DFT code, 6 runs (147 atoms): 2,303 to 5,158 s each on 16 vCPUs (AMD EPYC, Intel Xeon)."]}